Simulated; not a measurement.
{"formula": "Ni0.75Pd0.25Ge", "space_group": "Pnma", "property": "random alloy", "of": {"alloy": "Ni1-xPdxGe", "x": 0.25}, "method": {"name": "r²SCAN on a special quasirandom cell of 64 atoms, at 0 K and without the entropy of mixing", "program": "The DFT code, and icet 4.0 for the arrangement", "known_error": "We have no test on such alloys, and in our tests on eight alloys of two metals, the mixing energy missed the measured or fitted one by 17 meV per atom on average, and by 48 in Cu–Au."}, "notes": ["Neither end member was found to have moments, and the cell was calculated without spin.", "The formation energy is relative to fcc Pd (ferromagnetic in r²SCAN, unlike the real metal; the moments lower that metal by about 10 meV per Pd atom), ferromagnetic fcc Ni and diamond Ge."], "structure": {"cell": {"a": 5.432, "b": 3.488, "c": 5.926}, "sites": [[{"Ni": 0.75, "Pd": 0.25}, "4c", 0.0042, 0.25, 0.1927], ["Ge", "4c", 0.1895, 0.25, 0.5841]], "relaxed_in": "r²SCAN", "starting_structure": "one between the relaxed NiGe and PdGe, both begun in the structure of NiGe, which is a measured one from the Crystallography Open Database"}, "values": {"mixing_energy_meV_per_atom": 20.3, "interaction_parameter_eV_per_shared_site": 0.217, "formation_energy_eV_per_atom": -0.282, "density_g_per_cm3": 8.47, "volume_Å3_per_atom": 14.04, "volume_above_vegards_law_percent": 0.5}, "ground_state": {"method": "r²SCAN", "program": "dft", "energy_above_hull_meV_per_atom": 20}, "notes_on_the_results": {"notes": ["The mixing energy takes the end members on the cell's own k-points, and would be 20.5 meV per atom with them on their usual meshes. In our tests on small cells of metals, the k-points left errors of up to 4 meV per atom in the mixing energy.", "The structure is the supercell's average, in NiGe's symmetry, and the atoms lie up to 0.16 Å from its sites. A learned potential took the relaxation's first steps, and DFT finished it.", "Another structure of this formula, one from OQMD in space group Pm, is level with the crystal, and has nearly the same volume."]}, "run_times": {"this_property": ["r²SCAN single point, 5 runs (8 atoms): from 13 s (90 k-points, spin-polarised) to 27 s (320 k-points, spin-polarised, light settings) on 4 vCPUs (Intel Xeon), summing to 98 s.", "r²SCAN relaxation, 2 runs (8 atoms): 8 s (840 k-points, 5 steps) and 14 s (350 k-points, 6 steps) on 16 vCPUs.", "r²SCAN single point with band energies (8 atoms, 400 k-points, bands at 345 k-points): 7 s on 16 vCPUs (AMD EPYC).", "The learned potential PET-MAD, first guess at the structure, which DFT may not use (8 atoms): 15 s on 4 vCPUs (AMD EPYC).", "r²SCAN single point, 7 runs (8 atoms): from 9 s (240 k-points, light settings) to 67 s (960 k-points) on 4 vCPUs (AMD EPYC), summing to 3.1 min.", "r²SCAN single point (64 atoms, 120 k-points): 4.0 min on 16 vCPUs (AMD EPYC).", "r²SCAN relaxation, 3 runs: from 10 s (8 atoms, 320 k-points, 5 steps) to 5.1 min (64 atoms, 4×4×4 k-mesh, 4 steps) on 16 vCPUs (AMD EPYC), summing to 5.5 min.", "r²SCAN single point with band energies (8 atoms, 320 k-points, bands at 292 k-points): 9 s on 16 vCPUs (AMD EPYC).", "The learned potential PET-MAD, relaxations of the shaken end members, with the choice of their supercell (64 atoms): 30 s on 4 vCPUs (AMD EPYC).", "icet and the learned potential PET-MAD, search for a special quasirandom structure, and its relaxation to start DFT from (64 atoms): 38 s on 4 vCPUs (AMD EPYC).", "Together these used 3.1 vCPU-hours.", "Its runs, timed or not, include those on its pure end members."]}}